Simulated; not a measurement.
{"formula": "Ni4Zn3Ga", "space_group": "Pmma", "property": "electric field gradients and quadrupole couplings", "method": {"name": "r²SCAN", "program": "our DFT code", "known_error": "In our tests on 74 crystals, 83 quadrupole couplings of various elements lay typically 10% from the measured ones, and within 25% four times in five, though small ones can be far off."}, "notes": ["The gradients are for atoms at rest. Vzz is the tensor's principal value of largest size. A coupling is the size of eQVzz/h, for the isotope's tabulated quadrupole moment Q (Stone, IAEA, INDC(NDS)-0833, 2021). A site's number counts its element's sites in the structure's order."], "caution": "Some of these results are doubtful; see the notes after them.", "structure": {"cell": {"a": 8.287, "b": 5.369, "c": 4.191}, "sites": [["Ni", "4g", 0, 0.2519, 0], ["Ni", "4k", 0.25, 0.2523, 0.4245], ["Zn", "2c", 0, 0, 0.5], ["Zn", "2e", 0.25, 0, 0.9322], ["Zn", "2f", 0.25, 0.5, 0.9327], ["Ga", "2d", 0, 0.5, 0.5]], "relaxed_in": "r²SCAN", "starting_structure": "a calculated one from the Alexandria database"}, "values": {"sites": {"Ni1": {"Vzz_1e21_V_per_m2": -1.69, "asymmetry": 1.0, "isotope": "61Ni", "quadrupole_coupling_size_MHz": 6.62, "highest_NQR_line_MHz": 3.82}, "Ni2": {"Vzz_1e21_V_per_m2": null}, "Zn1": {"Vzz_1e21_V_per_m2": -1.68, "asymmetry": 0.68, "isotope": "67Zn", "quadrupole_coupling_size_MHz": 4.97, "highest_NQR_line_MHz": 1.39}, "Zn2": {"Vzz_1e21_V_per_m2": 0.63, "asymmetry": 0.15, "isotope": "67Zn", "quadrupole_coupling_size_MHz": 1.86, "highest_NQR_line_MHz": 0.555}, "Zn3": {"Vzz_1e21_V_per_m2": null}, "Ga": {"Vzz_1e21_V_per_m2": -2.19, "asymmetry": 0.2, "Vzz_axis": "at 46° to its shortest bond (to Ni)", "isotope": "69Ga", "quadrupole_coupling_size_MHz": 9.05, "highest_NQR_line_MHz": 4.56}}}, "ground_state": {"method": "r²SCAN", "program": "our DFT code", "energy_above_hull_meV_per_atom": 6, "magnetic_order": "none"}, "notes_on_the_results": {"notes": ["In 10²¹ V/m², Vzz comes out as −0.27 (asymmetry 0.52) at Ni2 and −0.18 (asymmetry 0.79) at Zn3. That isn't given as a value, since it changes much with the k-points.", "By Löwdin's projections, Ga's p orbital along the axis of Vzz holds 1.04 electrons, and the two across it 1.02 each on average. These counts move charge from anions to cations, so they compare only between sites with like neighbours, and to about 0.03 electron. In our tests an imbalance of under 0.2 electron followed the gradient poorly.", "The gradient at Ni1 is less sure than the known error says. In our repeats of gradients over 0.3 × 10²¹ V/m² that passed our other checks, our DFT code's and VASP's sizes differed by over a quarter at 17 of 48 sites of Ni and 12 of 44 of Ir, against 4% of all others.", "At Ni1, Zn1 and Zn2, a coarser mesh of k-points may change the gradient by up to a quarter, or by 0.04 × 10²¹ V/m² where it is small.", "Where the asymmetry is near 1, Vzz's sign and axis say little.", "The remaining notes are on the crystal's structure and ground state.", "Another structure of this formula, one from our own calculations in space group Cmcm, lies 5 meV per atom below the crystal."]}, "run_times": {"this_property": ["Our DFT code, r²SCAN single point with electric field gradients, 2 runs (16 atoms): 25 s (480 k-points) and 44 s (1,008 k-points) on 16 vCPUs (Intel Xeon).", "Our DFT code, r²SCAN single point (16 atoms, 480 k-points): 33 s on 16 vCPUs (Intel Xeon).", "Together these used 27 vCPU-minutes."]}}